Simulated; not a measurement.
{"material": "ScGa on GaSb(110)", "family": "metallic compounds on III–V and II–VI semiconductors", "design": {"semiconductor": "GaSb", "face": "(110)", "contact": "ScGa"}, "name": "ScGa on GaSb(110)", "semiconductor": "GaSb", "semiconductor_face": "(110)", "contact": "ScGa", "contact_structure": "relaxed from COD 2310243", "contact_space_group": "Cmcm", "spin": "none, so any magnetic order is left out", "terminating_element": null, "segregated_element": null, "method": "Periodic cells of alternating semiconductor and contact, each with two interfaces and its own orientation of the contact, which takes the strain. The learned potential PET-MAD chose each cell's endings and arrangement. Our DFT code then relaxed all but the semiconductor's middle in r²SCAN (PAW, 480 eV). A barrier joins r²SCAN's Fermi level to the bulk's HSE06 band edges through the electrostatic potential in that middle, with spin–orbit coupling in the valence edge. It and the interface energy are means of the cell's two interfaces. The interface energy is against the bulk semiconductor and the strained contact, whose strain energy is the learned potential's, at the chemical potentials given, which are in the middle of any range that is left free, and against the pure element for any added atoms. That with no reservoir has each cell at the potentials that favour it least, of those that the two crystals allow. A relaxation has settled once its forces are under 0.12 eV/Å and the next step promises under 0.03 eV, or once they are under 0.35 eV/Å and two steps have gained under 0.03 eV.", "check_against_measurements": {"summary": "This method failed its comparison with measurements on such contacts. Against 47 published barriers of cleanly laid contacts on III–V crystals, nearly all pure metals and two on an antimony-covered face, it was 0.30 eV off (root mean square), and 0.19 eV too low on average. The difference between two contacts on one crystal was 0.22 eV off, which is worse than the 0.17 eV of predicting none, though the difference between two semiconductors under one metal did beat that. These compounds, the ordered alloys and interface energies are unchecked. So these values are this method's, and aren't known to be a real contact's.", "properties": {}}, "notes": ["with one cell, the barrier is that of the arrangement found, and another search could give a different one", "every interface is clean and at 0 K; the search lets the outer 3 to 4 Å of each crystal mix, which for a reactive metal can take up most or all of the contact, as that may be only 11 Å thick", "the search is short and can miss the lowest arrangement, and the barriers have no image lowering or band bending", "the k-mesh is shifted to leave out the zone's centre, so states at a band's very edge aren't sampled; a negative barrier means that the Fermi level lies in the band, and its size is rough", "VASP supplied the band edges' small steps from the k-mesh to the true extrema, and the spin–orbit shift"], "electron_barrier_eV": 0.28, "hole_barrier_eV": 0.26, "hse06_band_gap_eV": 0.54, "interface_energy_J_per_m2": 0.59, "interface_energy_with_no_reservoir_J_per_m2": 0.73, "values_are": "means over the cells", "cells_without_a_result": 0, "barrier_standard_error_eV": 0.14, "barrier_standard_error_is": "from the 0.14 eV by which such a contact's cells usually scatter", "chemical_potentials_against_the_elements_eV": {"Ga": -0.23, "Sb": -0.23, "Sc": -1.17}, "cells": [{"contact_face": "(110)", "contact_strains_percent": [-2.9, -3.0], "area_angstrom2": 79.8, "formula": "Ga56Sb38Sc24", "electron_barrier_eV": 0.28, "hole_barrier_eV": 0.26, "interface_energy_J_per_m2": 0.59, "k_mesh": [4, 4, 1], "largest_force_eV_per_angstrom": 0.053, "relaxation_settled": true, "thickest_mixed_layer_angstrom": 0.0, "contact_atoms": 44, "contact_atoms_over_3.6_angstrom_from_the_semiconductors": 24, "structure_from_the_learned_potential": {"lattice_angstrom": [[4.336, 6.132, 0.0], [-8.672, 6.132, 0.0], [3.004, -4.418, 37.019]], "species": ["Ga", "Ga", "Ga", "Ga", "Sc", "Sc", "Sc", "Sc", "Sc", "Sc", "Sc", "Sc", "Sb", "Ga", "Ga", "Sb", "Ga", "Ga", "Sb", "Ga", "Sb", "Ga", "Sb", "Sb", "Sb", "Ga", "Ga", "Sb", "Sb", "Ga", "Ga", "Ga", "Sb", "Sb", "Sb", "Sb", "Ga", "Ga", "Ga", "Sb", "Sb", "Sb", "Ga", "Ga", "Ga", "Sb", "Sb", "Sb", "Ga", "Ga", "Ga", "Sb", "Sb", "Sb", "Ga", "Ga", "Ga", "Sb", "Sb", "Sb", "Ga", "Ga", "Ga", "Sb", "Sb", "Sb", "Ga", "Ga", "Ga", "Sb", "Ga", "Sb", "Ga", "Ga", "Sb", "Ga", "Ga", "Sb", "Sb", "Sb", "Ga", "Sb", "Ga", "Sb", "Ga", "Ga", "Sb", "Ga", "Ga", "Sb", "Sc", "Sc", "Sc", "Sc", "Sc", "Sc", "Sc", "Sc", "Ga", "Ga", "Ga", "Ga", "Ga", "Ga", "Ga", "Ga", "Sc", "Sc", "Sc", "Sc", "Sc", "Sc", "Sc", "Sc", "Ga", "Ga", "Ga", "Ga"], "cartesian_positions_angstrom": [[-3.612, 5.019, -16.307], [-1.401, 8.094, -16.265], [0.732, 1.934, -16.187], [2.884, 5.017, -16.162], [-1.567, 3.434, -15.326], [-3.678, 9.703, -15.205], [-5.803, 6.585, -15.179], [0.678, 6.633, -15.166], [-2.718, 6.668, -14.248], [-4.81, 3.622, -14.18], [1.648, 3.56, -14.092], [-0.462, 0.592, -14.022], [-0.748, 4.995, -13.194], [-4.778, 8.279, -13.089], [-7.012, 5.076, -13.066], [-2.582, 2.245, -12.633], [-4.688, 5.827, -12.261], [-5.016, 10.661, -12.23], [-2.21, 8.575, -12.161], [1.459, 5.8, -12.018], [-7.036, 7.554, -11.831], [-2.119, 3.252, -10.047], [-4.311, 4.78, -9.82], [0.18, 4.724, -9.806], [-4.439, 10.567, -9.634], [-2.12, 9.344, -9.613], [-6.593, 9.042, -9.52], [-2.165, 1.678, -7.74], [-2.103, 7.657, -7.586], [0.09, 6.166, -7.575], [4.205, 6.134, -7.577], [-4.292, 6.162, -7.567], [-6.558, 7.513, -7.452], [-4.336, 4.599, -5.42], [-4.336, 10.731, -5.42], [0.0, 4.599, -5.42], [-2.168, 9.198, -5.42], [-6.504, 9.198, -5.42], [-2.168, 3.066, -5.42], [-2.168, 7.665, -3.252], [-6.504, 7.665, -3.252], [-2.168, 1.533, -3.252], [-4.336, 6.132, -3.252], [-4.336, 12.264, -3.252], [0.0, 6.132, -3.252], [-4.336, 4.599, -1.084], [-4.336, 10.731, -1.084], [0.0, 4.599, -1.084], [-2.168, 9.198, -1.084], [-6.504, 9.198, -1.084], [-2.168, 3.066, -1.084], [-2.168, 7.665, 1.084], [-6.504, 7.665, 1.084], [-2.168, 1.533, 1.084], [-4.336, 6.132, 1.084], [4.336, 6.132, 1.084], [0.0, 6.132, 1.084], [-4.336, 4.599, 3.252], [-4.336, 10.731, 3.252], [0.0, 4.599, 3.252], [-2.168, 9.198, 3.252], [-6.504, 9.198, 3.252], [-2.168, 3.066, 3.252], [-2.168, 7.665, 5.42], [-6.504, 7.665, 5.42], [-2.168, 1.533, 5.42], [-4.336, 6.132, 5.42], [4.336, 6.132, 5.42], [0.0, 6.132, 5.42], [-4.398, 10.585, 7.463], [-2.134, 9.232, 7.558], [-4.28, 4.586, 7.577], [-2.085, 3.098, 7.573], [2.034, 3.06, 7.588], [0.001, 4.736, 7.739], [-4.429, 12.113, 9.535], [-4.286, 6.264, 9.609], [-6.602, 7.495, 9.658], [-2.148, 7.837, 9.795], [-2.005, 1.652, 9.802], [0.036, 6.309, 10.046], [-4.86, 10.613, 11.852], [-0.708, 2.726, 11.995], [-4.344, 5.475, 12.143], [-2.492, 8.861, 12.244], [-7.182, 7.589, 12.256], [-0.418, 5.302, 12.632], [-4.814, 8.114, 13.046], [-6.909, 5.179, 13.078], [1.456, 8.035, 13.216], [1.728, 3.666, 14.023], [-0.491, 0.497, 14.103], [-2.657, 6.69, 14.192], [-4.899, 3.574, 14.238], [-1.65, 3.691, 15.177], [-3.772, 9.751, 15.169], [-5.995, 6.754, 15.163], [0.471, 6.575, 15.347], [0.453, 2.202, 16.152], [2.662, 5.193, 16.2], [-3.914, 5.212, 16.251], [-1.715, 8.268, 16.306], [-8.057, 5.908, 16.86], [-3.735, 2.823, 16.964], [-5.896, 8.948, 16.87], [-1.618, 5.854, 16.944], [-5.986, 4.396, 18.023], [-1.618, 1.347, 17.974], [-3.82, 7.441, 17.996], [0.536, 4.391, 17.985], [-0.69, 7.537, 19.051], [-5.012, 10.621, 18.98], [-2.857, 4.48, 19.077], [-7.173, 7.569, 18.984], [1.42, 6.07, 20.094], [-2.917, 9.082, 20.111], [-0.727, 3.014, 20.093], [-5.079, 6.067, 20.113]]}, "structure_relaxed_in_r2scan": {"lattice_angstrom": [[4.336, 6.132, 0.0], [-8.672, 6.132, 0.0], [3.003, -4.425, 36.987]], "species": ["Ga", "Ga", "Ga", "Ga", "Sc", "Sc", "Sc", "Sc", "Sc", "Sc", "Sc", "Sc", "Sb", "Ga", "Ga", "Sb", "Ga", "Ga", "Sb", "Ga", "Sb", "Ga", "Sb", "Sb", "Sb", "Ga", "Ga", "Sb", "Sb", "Ga", "Ga", "Ga", "Sb", "Sb", "Sb", "Sb", "Ga", "Ga", "Ga", "Sb", "Sb", "Sb", "Ga", "Ga", "Ga", "Sb", "Sb", "Sb", "Ga", "Ga", "Ga", "Sb", "Sb", "Sb", "Ga", "Ga", "Ga", "Sb", "Sb", "Sb", "Ga", "Ga", "Ga", "Sb", "Sb", "Sb", "Ga", "Ga", "Ga", "Sb", "Ga", "Sb", "Ga", "Ga", "Sb", "Ga", "Ga", "Sb", "Sb", "Sb", "Ga", "Sb", "Ga", "Sb", "Ga", "Ga", "Sb", "Ga", "Ga", "Sb", "Sc", "Sc", "Sc", "Sc", "Sc", "Sc", "Sc", "Sc", "Ga", "Ga", "Ga", "Ga", "Ga", "Ga", "Ga", "Ga", "Sc", "Sc", "Sc", "Sc", "Sc", "Sc", "Sc", "Sc", "Ga", "Ga", "Ga", "Ga"], "cartesian_positions_angstrom": [[-3.598, 5.012, -16.28], [-1.407, 8.104, -16.264], [0.75, 1.94, -16.198], [2.886, 5.032, -16.171], [-1.551, 3.452, -15.318], [-3.688, 9.714, -15.248], [-5.802, 6.604, -15.164], [0.668, 6.644, -15.198], [-2.716, 6.687, -14.256], [-4.837, 3.621, -14.193], [1.648, 3.568, -14.12], [-0.432, 0.59, -14.08], [-0.723, 5.04, -13.192], [-4.753, 8.32, -13.058], [-7.019, 5.037, -13.036], [-2.556, 2.224, -12.635], [-4.734, 5.876, -12.237], [-5.034, 10.693, -12.218], [-2.182, 8.54, -12.134], [1.459, 5.808, -11.966], [-7.042, 7.552, -11.834], [-2.115, 3.253, -10.083], [-4.312, 4.772, -9.817], [0.188, 4.715, -9.796], [-4.45, 10.547, -9.618], [-2.122, 9.332, -9.603], [-6.601, 9.016, -9.489], [-2.175, 1.688, -7.744], [-2.114, 7.66, -7.568], [0.075, 6.166, -7.566], [4.179, 6.12, -7.584], [-4.289, 6.15, -7.565], [-6.568, 7.485, -7.43], [-4.336, 4.599, -5.42], [-4.336, 10.731, -5.42], [0.0, 4.599, -5.42], [-2.168, 9.198, -5.42], [-6.504, 9.198, -5.42], [-2.168, 3.066, -5.42], [-2.168, 7.665, -3.252], [-6.504, 7.665, -3.252], [-2.168, 1.533, -3.252], [-4.336, 6.132, -3.252], [-4.336, 12.264, -3.252], [0.0, 6.132, -3.252], [-4.336, 4.599, -1.084], [-4.336, 10.731, -1.084], [0.0, 4.599, -1.084], [-2.168, 9.198, -1.084], [-6.504, 9.198, -1.084], [-2.168, 3.066, -1.084], [-2.168, 7.665, 1.084], [-6.504, 7.665, 1.084], [-2.168, 1.533, 1.084], [-4.336, 6.132, 1.084], [4.336, 6.132, 1.084], [0.0, 6.132, 1.084], [-4.336, 4.599, 3.252], [-4.336, 10.731, 3.252], [0.0, 4.599, 3.252], [-2.168, 9.198, 3.252], [-6.504, 9.198, 3.252], [-2.168, 3.066, 3.252], [-2.168, 7.665, 5.42], [-6.504, 7.665, 5.42], [-2.168, 1.533, 5.42], [-4.336, 6.132, 5.42], [4.336, 6.132, 5.42], [0.0, 6.132, 5.42], [-4.405, 10.559, 7.44], [-2.128, 9.221, 7.555], [-4.288, 4.591, 7.562], [-2.098, 3.101, 7.561], [2.013, 3.046, 7.594], [-0.007, 4.748, 7.745], [-4.434, 12.096, 9.5], [-4.29, 6.25, 9.605], [-6.611, 7.482, 9.644], [-2.153, 7.833, 9.792], [-1.994, 1.653, 9.789], [0.04, 6.32, 10.078], [-4.88, 10.612, 11.844], [-0.704, 2.738, 11.947], [-4.332, 5.455, 12.135], [-2.547, 8.912, 12.221], [-7.193, 7.619, 12.256], [-0.405, 5.293, 12.636], [-4.819, 8.09, 13.029], [-6.901, 5.216, 13.044], [1.472, 8.074, 13.198], [1.745, 3.672, 14.07], [-0.49, 0.51, 14.118], [-2.677, 6.697, 14.211], [-4.9, 3.584, 14.254], [-1.645, 3.664, 15.203], [-3.757, 9.758, 15.187], [-5.975, 6.731, 15.195], [0.5, 6.599, 15.35], [0.459, 2.199, 16.157], [2.658, 5.207, 16.214], [-3.907, 5.218, 16.259], [-1.712, 8.272, 16.3], [-8.055, 5.906, 16.862], [-3.733, 2.822, 16.951], [-5.896, 8.959, 16.858], [-1.607, 5.862, 16.926], [-5.97, 4.396, 18.013], [-1.614, 1.339, 17.961], [-3.821, 7.452, 17.997], [0.535, 4.408, 17.982], [-0.676, 7.548, 19.029], [-4.997, 10.61, 18.966], [-2.859, 4.48, 19.051], [-7.17, 7.569, 18.964], [1.432, 6.079, 20.076], [-2.914, 9.099, 20.09], [-0.729, 3.0, 20.071], [-5.083, 6.073, 20.095]]}}], "notes_on_the_results": {"notes": ["the search could add or remove atoms at the chemical potentials given, as if from a reservoir, and the interface energy includes what that gained; had the two crystals been their only source, with pure elements left over, the same cells would give 0.73 J/m², or less if those elements reacted in turn", "the calculated gap is 0.2 to 0.4 eV narrower than the measured one"]}, "run_times": ["structure search with the learned potential PET-MAD (118 atoms): 853 s on 16 vCPUs (AMD EPYC).", "r²SCAN relaxation in our DFT code (118 atoms): 150 s on 16 vCPUs (AMD EPYC).", "r²SCAN single point in our DFT code (118 atoms): 1,434 s on 16 vCPUs (Intel Xeon)."]}